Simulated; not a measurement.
{"formula": "SrCrO4", "space_group": "P2_1/c", "property": "relaxed structure and ground state", "method": {"name": "PBEsol", "program": "dft", "in_general": "The crystal is relaxed with density functional theory in a plane-wave PAW code, using PBEsol, a GGA functional, with spin. DFT starts from a learned potential's guess (PET-MAD or PET-OMat) where that lies near the starting structure, and from the starting structure too where the guess goes far. A few collinear magnetic orders are tried wherever a moment survives, and the relaxation keeps the starting symmetry unless such an order lowers it. All this is at 0 K, for perfectly ordered crystals, without zero-point energy, spin–orbit coupling, a Hubbard U or long-range dispersion forces."}, "values": {"volume_Å3_per_atom": 14.09, "density_g_per_cm3": 4.0, "formation_energy_eV_per_atom": -2.452, "band_gap_eV": 2.79, "least_direct_gap_eV": 2.83, "magnetic_order": "none"}, "structure": {"cell": {"a": 6.679, "b": 7.363, "c": 8.537, "beta": 126.32}, "sites": [["Sr", "4e", 0.1723, 0.1574, 0.2734], ["Cr", "4e", 0.3111, 0.665, 0.1969], ["O", "4e", 0.1178, 0.661, 0.6186], ["O", "4e", 0.1978, 0.5036, 0.2569], ["O", "4e", 0.3318, 0.6004, 0.0236], ["O", "4e", 0.4063, 0.2207, 0.1208]], "relaxed_in": "PBEsol", "starting_structure": "a measured one from the Crystallography Open Database", "before_relaxation": {"space_group": "P2_1/c", "cell": {"a": 6.741, "b": 7.375, "c": 8.591, "beta": 126.77}, "sites": [["Sr", "4e", 0.1699, 0.159, 0.2719], ["Cr", "4e", 0.3108, 0.6649, 0.1977], ["O", "4e", 0.1177, 0.6627, 0.6201], ["O", "4e", 0.2022, 0.5055, 0.2584], ["O", "4e", 0.3275, 0.6012, 0.0256], ["O", "4e", 0.4105, 0.2179, 0.1224]]}}, "measured": ["Measured at an unlisted temperature: a = 6.741 Å, b = 7.375 Å, c = 8.591 Å and β = 126.77° (Effenberger and Pertlik, Zeitschrift für Kristallographie, 1986; COD 9014695). The relaxed volume is 1.1% smaller. In the measured cell, the relaxed fractional coordinates put every atom within 0.05 Å of its measured place."], "notes_on_the_results": {"notes": ["Relaxed SrCrO₄: space group P2_1/c, 24 atoms in the primitive cell, 14.09 Å³ per atom, 4.00 g/cm³", "Neighbours: Sr has 9 O at 2.56 to 2.92 Å [1 more O at 3.29 Å]. Cr has 4 O (1 at 1.63, 1 at 1.64 and 2 at 1.65 Å) [CrO₄ tetrahedron, angles 105 to 112°]. O1 has 1 Cr at 1.65 Å and 3 Sr (1 at 2.61, 1 at 2.70 and 1 at 2.92 Å). O2 has 1 Cr at 1.65 Å and 2 Sr at 2.56 and 2.59 Å. O3 has 1 Cr at 1.64 Å and 2 Sr at 2.57 and 2.71 Å. O4 has 1 Cr at 1.63 Å and 2 Sr at 2.56 and 2.60 Å. The shortest Sr–Cr distance is 3.31 Å.", "Formation energy: −2.452 eV per atom, from fcc Sr (space group Fm-3m), bcc Cr (space group Im-3m) and O₂ molecules.", "Magnetism: no moments survive from a start with parallel spins.", "Band gap (PBEsol): 2.79 eV, indirect, from the zone-boundary point k = (0.5, 0, 0) to a point near k = (0.1, 0.17, 0.13). The least direct gap is 2.83 eV, at a point near k = (0.5, 0.09, 0). Here k is in the reciprocal axes of the conventional cell."]}, "run_times": {"this_calculation": ["The learned potential PET-OMat, first guess at the structure, which DFT may not use (24 atoms): 11 s on 4 vCPUs (AMD EPYC).", "PBEsol single point (24 atoms, 36 k-points, spin-polarised): 16 s on 4 vCPUs (AMD EPYC).", "PBEsol single point (24 atoms, 126 k-points): 8 s on 16 vCPUs (AMD EPYC).", "PBEsol relaxation (24 atoms, 36 k-points, 6 steps): 6 s on 16 vCPUs (AMD EPYC).", "PBEsol single point with band energies, 2 runs (24 atoms, 36 k-points): 7 s (bands at 54 k-points) and 13 s (bands at 90 k-points) on 16 vCPUs (AMD EPYC).", "PBEsol single point with band energies (24 atoms, 36 k-points, bands at 8 k-points): 31 s on 4 vCPUs (Intel Xeon).", "Together these used 13 vCPU-minutes."]}}